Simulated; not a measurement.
{"formula": "Ru(HF2)F3", "space_group": "C2/c", "property": "refractive index and optical absorption", "method": {"name": "r²SCAN+rVV10 by independent particles, moved to HSE06's gap, without excitons, local fields, phonons or spin–orbit coupling", "program": "dft", "known_error": "We have no test on magnets, and in our tests on 54 other crystals with direct gaps over 1.2 eV, it missed the refractive index measured below the gap by 3% on average."}, "notes": ["The onsets share the error of HSE06's gap. In our one test on a magnet of a 4d or 5d metal HSE06's gap was about 2 eV wider than the measured one, and in 44 magnetic insulators of 3d metals it missed by 0.7 eV on average.", "The remaining notes are on the crystal's structure and ground state.", "Without a U, the gap in r²SCAN+rVV10 of a compound with moments on an open d shell can be several times too narrow.", "r²SCAN+rVV10 can choose the wrong magnetic order, or give one to a crystal that really has none."], "caution": "Some of these results are doubtful; see the notes after them.", "values": {"refractive_index_at_long_wavelengths": 1.72, "electronic_permittivity": 2.94, "refractive_index_at_589_nm": 1.76, "refractive_index_at_589_nm_by_polarisation": {"along b": 1.6, "at 11° from a": 1.8, "at 39° from c": 1.87}, "birefringence_at_long_wavelengths": 0.23, "birefringence_at_589_nm": 0.269, "abbe_number": 20, "onset_of_direct_absorption_at_1_per_μm_eV": 3.42, "onset_above_band_gap_eV": 0.1, "onset_of_direct_absorption_at_10_per_μm_eV": 4.02, "direct_absorption_at_589_nm_per_μm": 0, "efficiency_of_an_ideal_solar_cell_0.5_μm_thick_by_direct_absorption_percent": 1.0}, "structure": {"cell": {"a": 9.107, "b": 5.659, "c": 7.218, "beta": 118.06}, "sites": [["Ru", "4a", 0, 0, 0], ["H", "4e", 0, 0.3307, 0.25], ["F", "4e", 0, 0.8533, 0.25], ["F", "8f", 0.0544, 0.3136, 0.4273], ["F", "8f", 0.2223, 0.0685, 0.1568]], "relaxed_in": "r²SCAN+rVV10", "starting_structure": "a calculated one from the Alexandria database"}, "ground_state": {"method": "r²SCAN+rVV10", "program": "dft", "energy_above_hull_meV_per_atom": 17, "magnetic_order": "antiferromagnetic"}, "notes_on_the_results": {"notes": ["Every transition is moved up by 1.83 eV, which makes the least direct gap 3.35 eV, as in HSE06. The band gap in HSE06 is 3.32 eV, and without phonons nothing is absorbed between the two.", "The transition across r²SCAN+rVV10's least direct gap is forbidden or nearly so: its Kane energy 2|p|²/m is under 0.01 eV. The first transition at that point whose mean Kane energy is 1 eV or more lies 2.78 eV higher.", "Some polarisation reaches 1 per μm at 3.39 eV, but from 3.66 to 3.88 eV none does, and only at 3.99 eV do they all. The first polarisation lies at 4° from c and the last along b, 90° apart. In between, the strongest absorption falls back to 0.00 per μm, at 3.76 eV.", "Up to 10 eV, the mean ε₂, smoothed by 0.1 eV, has 5 peaks, of which the lowest in energy and the most prominent are 0.21 at 3.5 eV, 3.2 at 4.2 eV, 6.1 at 6.2 eV and 5.3 at 9.7 eV.", "The shift exceeds the gap that it corrects, so the strength of the absorption near the edge is uncertain. Where that absorption is strong, the index is uncertain too, even at long wavelengths. In a magnet one shift for all transitions is crude, and those within an ion's own shell, which colour many such crystals, are missing. Local fields would lower the index and the absorption most for light polarised perpendicular to its chains.", "A weaker band lies below the main absorption, and the onset at 1 per μm may be either's.", "The remaining notes are on the crystal's structure and ground state.", "The ground state leaves out spin–orbit coupling, which is strong on Ru, and can change or remove the moments, and with them the order and any gap."]}, "run_times": {"this_property": ["HSE06 single point with band energies (28 atoms, 24 k-points, bands at 6 k-points, spin-polarised): 36 s on 16 vCPUs (AMD EPYC).", "r²SCAN+rVV10 single point with independent-particle optics (28 atoms, 120 k-points, 199 bands, k·p interpolation between the k-points, spin-polarised): 60 s on 16 vCPUs (AMD EPYC).", "r²SCAN+rVV10 single point with independent-particle optics (28 atoms, 120 k-points, 1 k-point for the optics, 59 empty bands, spin-polarised): 24 s on 16 vCPUs (AMD EPYC).", "Together these used 32 vCPU-minutes."]}}